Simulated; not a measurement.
{"formula": "Li2V3O6", "space_group": "P1", "property": "magnetic ground state among collinear orders", "method": {"name": "r²SCAN+U (U = 1 eV on V)", "program": "dft", "known_error": "On oxides and halides with a U in our tests, it told rightly whether a magnet has a net moment or is an antiferromagnet in 158 of 184, missed measured ordered moments by 0.3 μB on average, and gave an order to 10 of 11 that really have none. Its competing phases and elements may have used any of our builds. Put on one zero, their energies agreed within 0.13 meV per atom in nine of ten, but about one magnetic run in fifty ended in another state."}, "notes": ["The moments are spins alone, and a site's is that within a sphere whose radius is about 0.4 of its atom's shortest bond.", "A label such as V3 counts that element's sites, in the structure's order.", "In our tests on oxides, the gap in r²SCAN with a U missed measured ones by 0.5 eV on average, and was about as often too wide as too narrow.", "With a U, an order of the d orbitals can distort a crystal far more than it really does."], "caution": "Some of these results are doubtful; see the notes after them.", "structure": {"cell": {"a": 2.95, "b": 6.007, "c": 6.411, "alpha": 103.98, "beta": 103.19, "gamma": 90.1}, "sites": [["Li", "1a", 0, 0, 0], ["Li", "1a", 0.3202, 0.6354, 0.6527], ["V", "1a", 0.0133, 0.4698, 0.0104], ["V", "1a", 0.3427, 0.1673, 0.6432], ["V", "1a", 0.6527, 0.8202, 0.3279], ["O", "1a", 0.16, 0.037, 0.3254], ["O", "1a", 0.1627, 0.6034, 0.3284], ["O", "1a", 0.489, 0.2357, 0.9705], ["O", "1a", 0.5149, 0.7177, 0.0144], ["O", "1a", 0.84, 0.9201, 0.6399], ["O", "1a", 0.844, 0.4005, 0.6817]], "relaxed_in": "r²SCAN+U (U = 1 eV on V)", "starting_structure": "a calculated one from the Materials Project"}, "values": {"magnetic_order": "antiferromagnetic", "kind_of_order_is_decided_in_this_method": true, "net_moment_μB_per_formula_unit": 0.0, "site_moments_μB": {"V3": [0.87, -0.87], "V1": [1.41, -1.41], "V2": [1.39, -1.39]}, "list_of_orders": [{"order": "spins opposed in none of the V–V pairs at 2.91 Å, all at 4.67 Å and all at 5.17 Å", "energy_meV_per_magnetic_atom": -0.2}, {"order": "parallel spins", "energy_meV_per_magnetic_atom": 0}, {"order": "spins opposed in 1/4 of the V–V pairs at 2.91 Å, all at 4.67 Å and all at 5.17 Å", "energy_meV_per_magnetic_atom": 2.2}, {"order": "the ground state's order (spins opposed in half of the V–V pairs at 2.91 Å, all at 4.67 Å and half at 5.17 Å)", "energy_meV_per_magnetic_atom": 3.3}, {"order": "spins opposed in all of the V–V pairs at 2.91 Å, all at 4.67 Å and none at 5.17 Å", "energy_meV_per_magnetic_atom": 43}]}, "ground_state": {"method": "r²SCAN+U", "program": "dft", "energy_above_hull_meV_per_atom": 54}, "notes_on_the_results": {"notes": ["By their coarse meshes of k-points, the list's energies can be several meV off.", "The crystal's structure is within 0.1 Å of space group C2.", "The crystal's relaxation began in space group C2/m with 11 atoms in the primitive cell, and didn't keep that symmetry.", "Spins are parallel out to 2.88 Å, and opposed in all of the V1–V3 pairs at 2.94 Å and in all of the V2–V3 pairs at 2.94 Å.", "This is the lowest state found from 16 collinear starts. The list's distances and energies, per V, are from rougher runs with fewer k-points, on the structure relaxed from parallel spins. With the two compared states relaxed and with the full k-points, this state lies 10.1 meV per V below parallel spins. The order that is lowest in the list has no final run to set against this one, so the pattern of the opposed spins is in doubt. The list leaves out further states, from +8.1 up.", "This order ends lower than in the list, after a relaxation that strains the crystal by up to 1.5% and shifts atoms by up to 0.06 Å.", "The electrons with a U may settle in several states, and this is the lowest that a search found in this cell. The orbitals with a U have less symmetry than the starting structure, and the atoms were free to follow."]}}